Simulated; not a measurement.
{"material": "amorphous Al₂O₃ on 4H-SiC", "family": "amorphous insulators on GaN and silicon carbide", "design": {"channel": "4H-SiC", "host": "Al", "guest": null, "share": 0.5, "nitrogen": 0}, "what": "one periodic stack of amorphous Al₂O₃ and 4H-SiC(0001), with two interfaces", "formula": "Al46C120H24O81Si120", "method": "Quenched from the melt with the learned potential PET-MAD, and partly relaxed in r²SCAN with the channel's inner planes held. The barriers use this stack's line-up, HSE06 edges for the channel, and dielectric-dependent PBE0 edges for the vibrating glass. The channel is two mirrored halves, whose backs are capped with hydrogen and face each other across a gap.", "check_against_measurements": {"summary": "Barriers for holes were compared with 18 photoemission values from three groups, mostly of simple oxides on GaN. A change of insulator within one group's values was 0.63 eV off, against 1.03 eV for predicting no change, but among the metal oxides alone it was hardly better than predicting no change. Barriers for electrons failed the same check (1.6 eV off, no better than no change), and oxynitrides, the interface's own dipole and the other properties are unchecked.", "properties": {"barrier for holes": {"bar": "missed, with an error in a change of 0.63 eV, where 0.5 was allowed and predicting no change gives 1.03", "least_change_taken_as_resolved": "0.65 eV"}}, "failed": {"barrier for electrons": "an error in a change of 1.63 eV, against a bar of 0.50 and 1.60 for predicting no change"}}, "caveats": ["The hybrid's gaps of these glasses can miss those of real films by about 2 eV either way. Silica's is 9.9 eV against a measured 8.9 (Afanas'ev and Stesmans, 2000), and MgO's barriers on GaN are 2.3 eV for holes and 0.1 for electrons, against a measured 1.2 and 2.8 (Supardan and colleagues, 2019)."], "caution": "Some of these results are doubtful; see the notes after them.", "against_photoemission": "In this design's mean, the insulator's conduction edge over the channel's valence edge is 1.18 eV below one group's measured value, and the barrier for holes is 1.21 eV above one group's measured value.", "quench_ps": 13.8, "barriers_ev": {"electrons": null, "holes": null}, "r2scan_gap_at_one_k_point_ev": 2.825, "largest_force_left_ev_angstrom": 0.061, "structure_from_learned_potential": {"lattice_angstrom": [[9.228, 5.328, 0.0], [-9.228, 5.328, 0.0], [0.0, 0.0, 44.503]], "sites_fractional": [["Si", 0.9999, 0.5041, 0.6157], ["Si", 0.1664, 0.8384, 0.6167], ["Si", 0.009, 0.011, 0.6166], ["Si", 0.1692, 0.3399, 0.6156], ["Si", 0.3339, 0.6681, 0.6169], ["Si", 0.3391, 0.1736, 0.6157], ["Si", 0.5043, 0.5039, 0.615], ["Si", 0.6701, 0.8371, 0.6155], ["Si", 0.4983, 0.9982, 0.6169], ["Si", 0.6716, 0.3375, 0.6155], ["Si", 0.836, 0.6726, 0.6138], ["Si", 0.8365, 0.1679, 0.6173], ["C", 0.1684, 0.6711, 0.6025], ["C", 0.3348, 0.004, 0.6022], ["C", 0.1731, 0.1745, 0.6014], ["C", 0.337, 0.5035, 0.602], ["C", 0.5016, 0.8341, 0.6022], ["C", 0.5047, 0.3374, 0.6017], ["C", 0.668, 0.6706, 0.6012], ["C", 0.8373, 0.003, 0.6023], ["C", 0.6682, 0.1676, 0.6034], ["C", 0.8343, 0.5038, 0.6008], ["C", 0.002, 0.84, 0.6018], ["C", 0.0003, 0.3361, 0.602], ["Si", 0.1671, 0.6677, 0.5597], ["Si", 0.3334, 0.0005, 0.5596], ["Si", 0.1677, 0.1679, 0.5592], ["Si", 0.3338, 0.5005, 0.5593], ["Si", 0.5, 0.8333, 0.5596], ["Si", 0.5005, 0.3337, 0.559], ["Si", 0.6666, 0.6674, 0.5588], ["Si", 0.8341, 0.0005, 0.5596], ["Si", 0.667, 0.1667, 0.5599], ["Si", 0.8335, 0.5004, 0.5588], ["Si", 0.0006, 0.8349, 0.5593], ["Si", 0.9997, 0.3335, 0.5595], ["C", 0.1667, 0.5, 0.5452], ["C", 0.3333, 0.8333, 0.5452], ["C", 0.1667, 1.0, 0.5452], ["C", 0.3333, 0.3333, 0.5452], ["C", 0.5, 0.6667, 0.5452], ["C", 0.5, 0.1667, 0.5452], ["C", 0.6667, 0.5, 0.5452], ["C", 0.8333, 0.8333, 0.5452], ["C", 0.6667, 1.0, 0.5452], ["C", 0.8333, 0.3333, 0.5452], ["C", 0.0, 0.6667, 0.5452], ["C", 0.0, 0.1667, 0.5452], ["Si", 0.1667, 0.5, 0.5026], ["Si", 0.3333, 0.8333, 0.5026], ["Si", 0.1667, 1.0, 0.5026], ["Si", 0.3333, 0.3333, 0.5026], ["Si", 0.5, 0.6667, 0.5026], ["Si", 0.5, 0.1667, 0.5026], ["Si", 0.6667, 0.5, 0.5026], ["Si", 0.8333, 0.8333, 0.5026], ["Si", 0.6667, 1.0, 0.5026], ["Si", 0.8333, 0.3333, 0.5026], ["Si", 0.0, 0.6667, 0.5026], ["Si", 0.0, 0.1667, 0.5026], ["C", 0.1667, 0.6667, 0.4885], ["C", 0.3333, 0.0, 0.4885], ["C", 0.1667, 0.1667, 0.4885], ["C", 0.3333, 0.5, 0.4885], ["C", 0.5, 0.8333, 0.4885], ["C", 0.5, 0.3333, 0.4885], ["C", 0.6667, 0.6667, 0.4885], ["C", 0.8333, 0.0, 0.4885], ["C", 0.6667, 0.1667, 0.4885], ["C", 0.8333, 0.5, 0.4885], ["C", 0.0, 0.8333, 0.4885], ["C", 0.0, 0.3333, 0.4885], ["Si", 0.1667, 0.6667, 0.446], ["Si", 0.3333, 0.0, 0.446], ["Si", 0.1667, 0.1667, 0.446], ["Si", 0.3333, 0.5, 0.446], ["Si", 0.5, 0.8333, 0.446], ["Si", 0.5, 0.3333, 0.446], ["Si", 0.6667, 0.6667, 0.446], ["Si", 0.8333, 0.0, 0.446], ["Si", 0.6667, 0.1667, 0.446], ["Si", 0.8333, 0.5, 0.446], ["Si", 0.0, 0.8333, 0.446], ["Si", 0.0, 0.3333, 0.446], ["C", 1.0, 0.5, 0.432], ["C", 0.1667, 0.8333, 0.432], ["C", 0.0, 0.0, 0.432], ["C", 0.1667, 0.3333, 0.432], ["C", 0.3333, 0.6667, 0.432], ["C", 0.3333, 0.1667, 0.432], ["C", 0.5, 0.5, 0.432], ["C", 0.6667, 0.8333, 0.432], ["C", 0.5, 1.0, 0.432], ["C", 0.6667, 0.3333, 0.432], ["C", 0.8333, 0.6667, 0.432], ["C", 0.8333, 0.1667, 0.432], ["Si", 1.0, 0.5, 0.3895], ["Si", 0.1667, 0.8333, 0.3895], ["Si", 0.0, 0.0, 0.3895], ["Si", 0.1667, 0.3333, 0.3895], ["Si", 0.3333, 0.6667, 0.3895], ["Si", 0.3333, 0.1667, 0.3895], ["Si", 0.5, 0.5, 0.3895], ["Si", 0.6667, 0.8333, 0.3895], ["Si", 0.5, 1.0, 0.3895], ["Si", 0.6667, 0.3333, 0.3895], ["Si", 0.8333, 0.6667, 0.3895], ["Si", 0.8333, 0.1667, 0.3895], ["C", 0.1667, 0.6667, 0.3753], ["C", 0.3333, 0.0, 0.3753], ["C", 0.1667, 0.1667, 0.3753], ["C", 0.3333, 0.5, 0.3753], ["C", 0.5, 0.8333, 0.3753], ["C", 0.5, 0.3333, 0.3753], ["C", 0.6667, 0.6667, 0.3753], ["C", 0.8333, 0.0, 0.3753], ["C", 0.6667, 0.1667, 0.3753], ["C", 0.8333, 0.5, 0.3753], ["C", 0.0, 0.8333, 0.3753], ["C", 0.0, 0.3333, 0.3753], ["H", 0.1667, 0.6667, 0.3513], ["H", 0.3333, 0.0, 0.3513], ["H", 0.1667, 0.1667, 0.3513], ["H", 0.3333, 0.5, 0.3513], ["H", 0.5, 0.8333, 0.3513], ["H", 0.5, 0.3333, 0.3513], ["H", 0.6667, 0.6667, 0.3513], ["H", 0.8333, 0.0, 0.3513], ["H", 0.6667, 0.1667, 0.3513], ["H", 0.8333, 0.5, 0.3513], ["H", 0.0, 0.8333, 0.3513], ["H", 0.0, 0.3333, 0.3513], ["Si", 0.9992, 0.5079, 0.0017], ["Si", 0.1612, 0.8333, 0.9977], ["Si", 0.9975, 0.0022, 0.0008], ["Si", 0.1668, 0.3399, 0.0017], ["Si", 0.3368, 0.6716, 0.9995], ["Si", 0.3264, 0.171, 0.9978], ["Si", 0.507, 0.5085, 0.9987], ["Si", 0.6679, 0.841, 0.0012], ["Si", 0.5003, 0.0035, 0.9998], ["Si", 0.6652, 0.3315, 0.9983], ["Si", 0.8337, 0.6703, 0.0015], ["Si", 0.8331, 0.1735, 0.0018], ["C", 0.1693, 0.6716, 0.0135], ["C", 0.3306, 0.0029, 0.0116], ["C", 0.1635, 0.1703, 0.0144], ["C", 0.3378, 0.505, 0.0134], ["C", 0.499, 0.837, 0.0144], ["C", 0.4995, 0.3365, 0.0118], ["C", 0.6682, 0.6726, 0.0144], ["C", 0.8342, 0.0063, 0.0147], ["C", 0.665, 0.1682, 0.0147], ["C", 0.8299, 0.5007, 0.0144], ["C", 0.0, 0.8369, 0.0145], ["C", 0.9996, 0.3397, 0.015], ["Si", 0.1676, 0.668, 0.0564], ["Si", 0.3325, 0.0004, 0.0555], ["Si", 0.1663, 0.1671, 0.0567], ["Si", 0.3347, 0.5011, 0.0564], ["Si", 0.4994, 0.8339, 0.0567], ["Si", 0.4999, 0.3338, 0.0555], ["Si", 0.6666, 0.6673, 0.0568], ["Si", 0.8336, 0.0011, 0.0571], ["Si", 0.6661, 0.1668, 0.0569], ["Si", 0.8323, 0.4995, 0.0567], ["Si", 0.0005, 0.8341, 0.0567], ["Si", 0.9998, 0.3343, 0.0572], ["C", 0.1667, 0.5, 0.0706], ["C", 0.3333, 0.8333, 0.0706], ["C", 0.1667, 1.0, 0.0706], ["C", 0.3333, 0.3333, 0.0706], ["C", 0.5, 0.6667, 0.0706], ["C", 0.5, 0.1667, 0.0706], ["C", 0.6667, 0.5, 0.0706], ["C", 0.8333, 0.8333, 0.0706], ["C", 0.6667, 1.0, 0.0706], ["C", 0.8333, 0.3333, 0.0706], ["C", 0.0, 0.6667, 0.0706], ["C", 0.0, 0.1667, 0.0706], ["Si", 0.1667, 0.5, 0.1132], ["Si", 0.3333, 0.8333, 0.1132], ["Si", 0.1667, 1.0, 0.1132], ["Si", 0.3333, 0.3333, 0.1132], ["Si", 0.5, 0.6667, 0.1132], ["Si", 0.5, 0.1667, 0.1132], ["Si", 0.6667, 0.5, 0.1132], ["Si", 0.8333, 0.8333, 0.1132], ["Si", 0.6667, 1.0, 0.1132], ["Si", 0.8333, 0.3333, 0.1132], ["Si", 0.0, 0.6667, 0.1132], ["Si", 0.0, 0.1667, 0.1132], ["C", 0.1667, 0.6667, 0.1273], ["C", 0.3333, 0.0, 0.1273], ["C", 0.1667, 0.1667, 0.1273], ["C", 0.3333, 0.5, 0.1273], ["C", 0.5, 0.8333, 0.1273], ["C", 0.5, 0.3333, 0.1273], ["C", 0.6667, 0.6667, 0.1273], ["C", 0.8333, 0.0, 0.1273], ["C", 0.6667, 0.1667, 0.1273], ["C", 0.8333, 0.5, 0.1273], ["C", 0.0, 0.8333, 0.1273], ["C", 0.0, 0.3333, 0.1273], ["Si", 0.1667, 0.6667, 0.1697], ["Si", 0.3333, 0.0, 0.1697], ["Si", 0.1667, 0.1667, 0.1697], ["Si", 0.3333, 0.5, 0.1697], ["Si", 0.5, 0.8333, 0.1697], ["Si", 0.5, 0.3333, 0.1697], ["Si", 0.6667, 0.6667, 0.1697], ["Si", 0.8333, 0.0, 0.1697], ["Si", 0.6667, 0.1667, 0.1697], ["Si", 0.8333, 0.5, 0.1697], ["Si", 0.0, 0.8333, 0.1697], ["Si", 0.0, 0.3333, 0.1697], ["C", 1.0, 0.5, 0.1838], ["C", 0.1667, 0.8333, 0.1838], ["C", 0.0, 0.0, 0.1838], ["C", 0.1667, 0.3333, 0.1838], ["C", 0.3333, 0.6667, 0.1838], ["C", 0.3333, 0.1667, 0.1838], ["C", 0.5, 0.5, 0.1838], ["C", 0.6667, 0.8333, 0.1838], ["C", 0.5, 1.0, 0.1838], ["C", 0.6667, 0.3333, 0.1838], ["C", 0.8333, 0.6667, 0.1838], ["C", 0.8333, 0.1667, 0.1838], ["Si", 1.0, 0.5, 0.2263], ["Si", 0.1667, 0.8333, 0.2263], ["Si", 0.0, 0.0, 0.2263], ["Si", 0.1667, 0.3333, 0.2263], ["Si", 0.3333, 0.6667, 0.2263], ["Si", 0.3333, 0.1667, 0.2263], ["Si", 0.5, 0.5, 0.2263], ["Si", 0.6667, 0.8333, 0.2263], ["Si", 0.5, 1.0, 0.2263], ["Si", 0.6667, 0.3333, 0.2263], ["Si", 0.8333, 0.6667, 0.2263], ["Si", 0.8333, 0.1667, 0.2263], ["C", 0.1667, 0.6667, 0.2405], ["C", 0.3333, 0.0, 0.2405], ["C", 0.1667, 0.1667, 0.2405], ["C", 0.3333, 0.5, 0.2405], ["C", 0.5, 0.8333, 0.2405], ["C", 0.5, 0.3333, 0.2405], ["C", 0.6667, 0.6667, 0.2405], ["C", 0.8333, 0.0, 0.2405], ["C", 0.6667, 0.1667, 0.2405], ["C", 0.8333, 0.5, 0.2405], ["C", 0.0, 0.8333, 0.2405], ["C", 0.0, 0.3333, 0.2405], ["H", 0.1667, 0.6667, 0.2645], ["H", 0.3333, 0.0, 0.2645], ["H", 0.1667, 0.1667, 0.2645], ["H", 0.3333, 0.5, 0.2645], ["H", 0.5, 0.8333, 0.2645], ["H", 0.5, 0.3333, 0.2645], ["H", 0.6667, 0.6667, 0.2645], ["H", 0.8333, 0.0, 0.2645], ["H", 0.6667, 0.1667, 0.2645], ["H", 0.8333, 0.5, 0.2645], ["H", 0.0, 0.8333, 0.2645], ["H", 0.0, 0.3333, 0.2645], ["Al", 0.3876, 0.5471, 0.9384], ["O", 0.892, 0.0652, 0.7021], ["O", 0.7391, 0.9439, 0.7527], ["O", 0.6268, 0.0994, 0.8483], ["O", 0.3594, 0.6785, 0.9619], ["O", 0.1347, 0.7891, 0.7462], ["Al", 0.575, 0.6301, 0.8321], ["Al", 0.1908, 0.026, 0.6746], ["O", 0.003, 0.3939, 0.9128], ["Al", 0.8293, 0.9708, 0.937], ["Al", 0.5867, 0.2704, 0.7368], ["O", 0.0561, 0.8113, 0.8056], ["O", 0.8424, 0.7087, 0.7514], ["Al", 0.1808, 0.4148, 0.7773], ["O", 0.1321, 0.808, 0.9617], ["O", 0.6472, 0.372, 0.8554], ["O", 0.558, 0.6508, 0.764], ["Al", 0.4075, 0.4304, 0.8844], ["Al", 0.4947, 0.3116, 0.8333], ["O", 0.8415, 0.1965, 0.9638], ["Al", 0.4388, 0.7721, 0.7941], ["O", 0.17, 0.1778, 0.7034], ["Al", 0.9928, 0.6573, 0.9397], ["Al", 0.7567, 0.2869, 0.8657], ["Al", 0.1457, 0.115, 0.938], ["Al", 0.4725, 0.0522, 0.7942], ["O", 0.6851, 0.005, 0.9229], ["Al", 0.848, 0.5267, 0.6712], ["O", 0.5806, 0.7838, 0.8172], ["O", 0.1794, 0.6575, 0.8473], ["O", 0.0431, 0.0476, 0.6528], ["Al", 0.7183, 0.9407, 0.6872], ["O", 0.2225, 0.9373, 0.8601], ["O", 0.4931, 0.7037, 0.915], ["O", 0.7781, 0.8027, 0.918], ["Al", 0.7936, 0.5429, 0.7305], ["O", 0.1627, 0.3498, 0.6525], ["Al", 0.0053, 0.3544, 0.9494], ["O", 0.4906, 0.9797, 0.6528], ["O", 0.0007, 0.1383, 0.9204], ["O", 0.425, 0.9195, 0.9055], ["O", 0.7896, 0.3593, 0.7311], ["O", 0.5718, 0.9484, 0.706], ["O", 0.5193, 0.0056, 0.9626], ["O", 0.525, 0.5053, 0.6528], ["O", 0.1593, 0.8568, 0.6528], ["O", 0.672, 0.208, 0.902], ["Al", 0.8967, 0.0682, 0.773], ["Al", 0.2094, 0.0951, 0.8704], ["Al", 0.6706, 0.1671, 0.941], ["O", 0.3668, 0.2689, 0.8636], ["Al", 0.2354, 0.6983, 0.7428], ["O", 0.0486, 0.3701, 0.6984], ["Al", 0.0182, 0.0263, 0.7196], ["O", 0.3132, 0.3683, 0.7596], ["Al", 0.6032, 0.0205, 0.8865], ["O", 0.0082, 0.9934, 0.7594], ["O", 0.1521, 0.4375, 0.8706], ["O", 0.1232, 0.3463, 0.8145], ["O", 0.8359, 0.6632, 0.9649], ["O", 0.9851, 0.2485, 0.7595], ["O", 0.6998, 0.7745, 0.7048], ["O", 0.1194, 0.7028, 0.9072], ["O", 0.9873, 0.0003, 0.9635], ["Al", 0.5073, 0.8531, 0.9379], ["O", 0.0355, 0.8975, 0.7002], ["O", 0.2949, 0.1706, 0.9623], ["Al", 0.706, 0.6176, 0.9344], ["O", 0.2489, 0.7077, 0.7024], ["O", 0.8256, 0.6662, 0.6512], ["O", 0.846, 0.1545, 0.6539], ["O", 0.2959, 0.9664, 0.6984], ["Al", 0.647, 0.7486, 0.8885], ["O", 0.8358, 0.5858, 0.9148], ["Al", 0.0139, 0.2081, 0.6754], ["O", 0.5263, 0.5354, 0.9611], ["Al", 0.2261, 0.5162, 0.6811], ["O", 0.5236, 0.1012, 0.7532], ["O", 0.3498, 0.4874, 0.7016], ["O", 0.3076, 0.5856, 0.7993], ["Al", 0.2469, 0.8893, 0.8989], ["O", 0.5257, 0.4689, 0.8119], ["O", 0.159, 0.3573, 0.9651], ["Al", 0.3999, 0.8906, 0.6856], ["O", 0.3267, 0.6564, 0.6533], ["O", 0.8922, 0.226, 0.8629], ["O", 0.676, 0.3555, 0.6534], ["O", 0.3469, 0.8722, 0.8074], ["O", 0.6644, 0.3083, 0.9622], ["O", 0.5865, 0.5268, 0.9013], ["Al", 0.0387, 0.2708, 0.8906], ["O", 0.4596, 0.2809, 0.7103], ["Al", 0.6766, 0.9747, 0.8293], ["Al", 0.9956, 0.1978, 0.8355], ["Al", 0.6756, 0.662, 0.6733], ["O", 0.6768, 0.8251, 0.6533], ["O", 0.0813, 0.1477, 0.863], ["O", 0.9517, 0.609, 0.7049], ["Al", 0.0189, 0.8258, 0.769], ["O", 0.7176, 0.675, 0.858], ["O", 0.4142, 0.7986, 0.7554], ["O", 0.6242, 0.4315, 0.7552], ["Al", 0.5009, 0.4743, 0.7727], ["O", 0.9818, 0.5073, 0.6518], ["O", 0.4378, 0.1806, 0.8068], ["O", 0.2949, 0.3922, 0.9153], ["O", 0.1223, 0.5151, 0.7529], ["O", 0.6037, 0.9969, 0.792], ["O", 0.3538, 0.1889, 0.6537], ["Al", 0.1171, 0.7889, 0.7045], ["O", 0.8645, 0.0587, 0.8125], ["O", 0.6899, 0.5171, 0.6951], ["O", 0.418, 0.5553, 0.8556], ["O", 0.6588, 0.9006, 0.8686], ["O", 0.6737, 0.8594, 0.9649], ["O", 0.1972, 0.0316, 0.9088], ["Al", 0.2417, 0.5253, 0.8374], ["Al", 0.5786, 0.9649, 0.7476], ["Al", 0.3197, 0.3331, 0.7195], ["O", 0.9969, 0.5091, 0.9641], ["Al", 0.7086, 0.7644, 0.7443], ["O", 0.8926, 0.4838, 0.8677], ["Al", 0.0699, 0.5473, 0.8814], ["Al", 0.7562, 0.5383, 0.877], ["Al", 0.9677, 0.3684, 0.7328], ["Al", 0.1863, 0.8115, 0.829], ["Al", 0.5205, 0.3489, 0.6729]]}, "structure_after_r2scan": {"lattice_angstrom": [[9.228, 5.328, 0.0], [-9.228, 5.328, 0.0], [0.0, 0.0, 44.503]], "sites_fractional": [["Si", 0.9993, 0.5003, 0.6155], ["Si", 0.1656, 0.8355, 0.6155], ["Si", 0.0076, 0.0068, 0.6166], ["Si", 0.1677, 0.3365, 0.6157], ["Si", 0.3343, 0.6676, 0.6175], ["Si", 0.3371, 0.1681, 0.6157], ["Si", 0.5027, 0.499, 0.6151], ["Si", 0.6695, 0.8327, 0.6158], ["Si", 0.4979, 0.9952, 0.6169], ["Si", 0.67, 0.3327, 0.6151], ["Si", 0.8352, 0.668, 0.614], ["Si", 0.8364, 0.1655, 0.617], ["C", 0.1683, 0.6679, 0.6025], ["C", 0.3348, 0.001, 0.6017], ["C", 0.172, 0.1714, 0.6016], ["C", 0.3362, 0.5019, 0.6028], ["C", 0.5018, 0.8314, 0.6024], ["C", 0.5027, 0.3332, 0.6016], ["C", 0.6672, 0.6665, 0.6014], ["C", 0.836, 0.9994, 0.6024], ["C", 0.6675, 0.1644, 0.6032], ["C", 0.8337, 0.5003, 0.6008], ["C", 0.9998, 0.8361, 0.6015], ["C", 0.0004, 0.3339, 0.6016], ["Si", 0.1672, 0.6669, 0.5597], ["Si", 0.3336, 0.0003, 0.5594], ["Si", 0.1675, 0.1674, 0.5593], ["Si", 0.3337, 0.5005, 0.5596], ["Si", 0.5, 0.8327, 0.5597], ["Si", 0.5001, 0.3329, 0.5591], ["Si", 0.6665, 0.6668, 0.559], ["Si", 0.8339, 0.9997, 0.5597], ["Si", 0.6668, 0.1659, 0.5599], ["Si", 0.8333, 0.4998, 0.5588], ["Si", 0.9997, 0.8342, 0.5592], ["Si", 0.9997, 0.3332, 0.5594], ["C", 0.1667, 0.5, 0.5452], ["C", 0.3333, 0.8333, 0.5452], ["C", 0.1667, 1.0, 0.5452], ["C", 0.3333, 0.3333, 0.5452], ["C", 0.5, 0.6667, 0.5452], ["C", 0.5, 0.1667, 0.5452], ["C", 0.6667, 0.5, 0.5452], ["C", 0.8333, 0.8333, 0.5452], ["C", 0.6667, 1.0, 0.5452], ["C", 0.8333, 0.3333, 0.5452], ["C", 0.0, 0.6667, 0.5452], ["C", 0.0, 0.1667, 0.5452], ["Si", 0.1667, 0.5, 0.5026], ["Si", 0.3333, 0.8333, 0.5026], ["Si", 0.1667, 1.0, 0.5026], ["Si", 0.3333, 0.3333, 0.5026], ["Si", 0.5, 0.6667, 0.5026], ["Si", 0.5, 0.1667, 0.5026], ["Si", 0.6667, 0.5, 0.5026], ["Si", 0.8333, 0.8333, 0.5026], ["Si", 0.6667, 1.0, 0.5026], ["Si", 0.8333, 0.3333, 0.5026], ["Si", 0.0, 0.6667, 0.5026], ["Si", 0.0, 0.1667, 0.5026], ["C", 0.1667, 0.6667, 0.4885], ["C", 0.3333, 0.0, 0.4885], ["C", 0.1667, 0.1667, 0.4885], ["C", 0.3333, 0.5, 0.4885], ["C", 0.5, 0.8333, 0.4885], ["C", 0.5, 0.3333, 0.4885], ["C", 0.6667, 0.6667, 0.4885], ["C", 0.8333, 0.0, 0.4885], ["C", 0.6667, 0.1667, 0.4885], ["C", 0.8333, 0.5, 0.4885], ["C", 0.0, 0.8333, 0.4885], ["C", 0.0, 0.3333, 0.4885], ["Si", 0.1667, 0.6667, 0.446], ["Si", 0.3333, 0.0, 0.446], ["Si", 0.1667, 0.1667, 0.446], ["Si", 0.3333, 0.5, 0.446], ["Si", 0.5, 0.8333, 0.446], ["Si", 0.5, 0.3333, 0.446], ["Si", 0.6667, 0.6667, 0.446], ["Si", 0.8333, 0.0, 0.446], ["Si", 0.6667, 0.1667, 0.446], ["Si", 0.8333, 0.5, 0.446], ["Si", 0.0, 0.8333, 0.446], ["Si", 0.0, 0.3333, 0.446], ["C", 1.0, 0.5, 0.432], ["C", 0.1667, 0.8333, 0.432], ["C", 0.0, 0.0, 0.432], ["C", 0.1667, 0.3333, 0.432], ["C", 0.3333, 0.6667, 0.432], ["C", 0.3333, 0.1667, 0.432], ["C", 0.5, 0.5, 0.432], ["C", 0.6667, 0.8333, 0.432], ["C", 0.5, 1.0, 0.432], ["C", 0.6667, 0.3333, 0.432], ["C", 0.8333, 0.6667, 0.432], ["C", 0.8333, 0.1667, 0.432], ["Si", 1.0, 0.5, 0.3895], ["Si", 0.1667, 0.8333, 0.3895], ["Si", 0.0, 0.0, 0.3895], ["Si", 0.1667, 0.3333, 0.3895], ["Si", 0.3333, 0.6667, 0.3895], ["Si", 0.3333, 0.1667, 0.3895], ["Si", 0.5, 0.5, 0.3895], ["Si", 0.6667, 0.8333, 0.3895], ["Si", 0.5, 1.0, 0.3895], ["Si", 0.6667, 0.3333, 0.3895], ["Si", 0.8333, 0.6667, 0.3895], ["Si", 0.8333, 0.1667, 0.3895], ["C", 0.1667, 0.6667, 0.3753], ["C", 0.3333, 0.0, 0.3753], ["C", 0.1667, 0.1667, 0.3753], ["C", 0.3333, 0.5, 0.3753], ["C", 0.5, 0.8333, 0.3753], ["C", 0.5, 0.3333, 0.3753], ["C", 0.6667, 0.6667, 0.3753], ["C", 0.8333, 0.0, 0.3753], ["C", 0.6667, 0.1667, 0.3753], ["C", 0.8333, 0.5, 0.3753], ["C", 0.0, 0.8333, 0.3753], ["C", 0.0, 0.3333, 0.3753], ["H", 0.1667, 0.6667, 0.3513], ["H", 0.3333, 0.0, 0.3513], ["H", 0.1667, 0.1667, 0.3513], ["H", 0.3333, 0.5, 0.3513], ["H", 0.5, 0.8333, 0.3513], ["H", 0.5, 0.3333, 0.3513], ["H", 0.6667, 0.6667, 0.3513], ["H", 0.8333, 0.0, 0.3513], ["H", 0.6667, 0.1667, 0.3513], ["H", 0.8333, 0.5, 0.3513], ["H", 0.0, 0.8333, 0.3513], ["H", 0.0, 0.3333, 0.3513], ["Si", 0.9972, 0.5028, 0.0017], ["Si", 0.1588, 0.8274, 0.9974], ["Si", 0.995, 0.9957, 0.0008], ["Si", 0.1667, 0.337, 0.0015], ["Si", 0.3352, 0.6666, 0.9996], ["Si", 0.3239, 0.1646, 0.9974], ["Si", 0.5047, 0.5022, 0.999], ["Si", 0.6657, 0.8346, 0.0012], ["Si", 0.499, 0.9979, 0.9996], ["Si", 0.6631, 0.3253, 0.9979], ["Si", 0.8314, 0.6645, 0.0013], ["Si", 0.8313, 0.1675, 0.0018], ["C", 0.1676, 0.6667, 0.0135], ["C", 0.3293, 0.9979, 0.0112], ["C", 0.1616, 0.1662, 0.014], ["C", 0.3366, 0.5009, 0.0138], ["C", 0.4977, 0.8324, 0.0144], ["C", 0.4974, 0.3308, 0.0116], ["C", 0.6665, 0.6674, 0.0144], ["C", 0.8322, 0.001, 0.0146], ["C", 0.6637, 0.1633, 0.0146], ["C", 0.8283, 0.4959, 0.0143], ["C", 0.9983, 0.8317, 0.0145], ["C", 0.9982, 0.335, 0.0147], ["Si", 0.1673, 0.6673, 0.0562], ["Si", 0.3322, 0.9993, 0.0553], ["Si", 0.1659, 0.1665, 0.0564], ["Si", 0.3345, 0.5003, 0.0565], ["Si", 0.4992, 0.8331, 0.0566], ["Si", 0.4995, 0.3326, 0.0554], ["Si", 0.6665, 0.6665, 0.0567], ["Si", 0.8332, 0.0002, 0.0569], ["Si", 0.6658, 0.166, 0.0567], ["Si", 0.8318, 0.4986, 0.0566], ["Si", 0.0001, 0.8331, 0.0566], ["Si", 0.9995, 0.3335, 0.0571], ["C", 0.1667, 0.5, 0.0706], ["C", 0.3333, 0.8333, 0.0706], ["C", 0.1667, 1.0, 0.0706], ["C", 0.3333, 0.3333, 0.0706], ["C", 0.5, 0.6667, 0.0706], ["C", 0.5, 0.1667, 0.0706], ["C", 0.6667, 0.5, 0.0706], ["C", 0.8333, 0.8333, 0.0706], ["C", 0.6667, 1.0, 0.0706], ["C", 0.8333, 0.3333, 0.0706], ["C", 0.0, 0.6667, 0.0706], ["C", 0.0, 0.1667, 0.0706], ["Si", 0.1667, 0.5, 0.1132], ["Si", 0.3333, 0.8333, 0.1132], ["Si", 0.1667, 1.0, 0.1132], ["Si", 0.3333, 0.3333, 0.1132], ["Si", 0.5, 0.6667, 0.1132], ["Si", 0.5, 0.1667, 0.1132], ["Si", 0.6667, 0.5, 0.1132], ["Si", 0.8333, 0.8333, 0.1132], ["Si", 0.6667, 1.0, 0.1132], ["Si", 0.8333, 0.3333, 0.1132], ["Si", 0.0, 0.6667, 0.1132], ["Si", 0.0, 0.1667, 0.1132], ["C", 0.1667, 0.6667, 0.1273], ["C", 0.3333, 0.0, 0.1273], ["C", 0.1667, 0.1667, 0.1273], ["C", 0.3333, 0.5, 0.1273], ["C", 0.5, 0.8333, 0.1273], ["C", 0.5, 0.3333, 0.1273], ["C", 0.6667, 0.6667, 0.1273], ["C", 0.8333, 0.0, 0.1273], ["C", 0.6667, 0.1667, 0.1273], ["C", 0.8333, 0.5, 0.1273], ["C", 0.0, 0.8333, 0.1273], ["C", 0.0, 0.3333, 0.1273], ["Si", 0.1667, 0.6667, 0.1697], ["Si", 0.3333, 0.0, 0.1697], ["Si", 0.1667, 0.1667, 0.1697], ["Si", 0.3333, 0.5, 0.1697], ["Si", 0.5, 0.8333, 0.1697], ["Si", 0.5, 0.3333, 0.1697], ["Si", 0.6667, 0.6667, 0.1697], ["Si", 0.8333, 0.0, 0.1697], ["Si", 0.6667, 0.1667, 0.1697], ["Si", 0.8333, 0.5, 0.1697], ["Si", 0.0, 0.8333, 0.1697], ["Si", 0.0, 0.3333, 0.1697], ["C", 1.0, 0.5, 0.1838], ["C", 0.1667, 0.8333, 0.1838], ["C", 0.0, 0.0, 0.1838], ["C", 0.1667, 0.3333, 0.1838], ["C", 0.3333, 0.6667, 0.1838], ["C", 0.3333, 0.1667, 0.1838], ["C", 0.5, 0.5, 0.1838], ["C", 0.6667, 0.8333, 0.1838], ["C", 0.5, 1.0, 0.1838], ["C", 0.6667, 0.3333, 0.1838], ["C", 0.8333, 0.6667, 0.1838], ["C", 0.8333, 0.1667, 0.1838], ["Si", 1.0, 0.5, 0.2263], ["Si", 0.1667, 0.8333, 0.2263], ["Si", 0.0, 0.0, 0.2263], ["Si", 0.1667, 0.3333, 0.2263], ["Si", 0.3333, 0.6667, 0.2263], ["Si", 0.3333, 0.1667, 0.2263], ["Si", 0.5, 0.5, 0.2263], ["Si", 0.6667, 0.8333, 0.2263], ["Si", 0.5, 1.0, 0.2263], ["Si", 0.6667, 0.3333, 0.2263], ["Si", 0.8333, 0.6667, 0.2263], ["Si", 0.8333, 0.1667, 0.2263], ["C", 0.1667, 0.6667, 0.2405], ["C", 0.3333, 0.0, 0.2405], ["C", 0.1667, 0.1667, 0.2405], ["C", 0.3333, 0.5, 0.2405], ["C", 0.5, 0.8333, 0.2405], ["C", 0.5, 0.3333, 0.2405], ["C", 0.6667, 0.6667, 0.2405], ["C", 0.8333, 0.0, 0.2405], ["C", 0.6667, 0.1667, 0.2405], ["C", 0.8333, 0.5, 0.2405], ["C", 0.0, 0.8333, 0.2405], ["C", 0.0, 0.3333, 0.2405], ["H", 0.1667, 0.6667, 0.2645], ["H", 0.3333, 0.0, 0.2645], ["H", 0.1667, 0.1667, 0.2645], ["H", 0.3333, 0.5, 0.2645], ["H", 0.5, 0.8333, 0.2645], ["H", 0.5, 0.3333, 0.2645], ["H", 0.6667, 0.6667, 0.2645], ["H", 0.8333, 0.0, 0.2645], ["H", 0.6667, 0.1667, 0.2645], ["H", 0.8333, 0.5, 0.2645], ["H", 0.0, 0.8333, 0.2645], ["H", 0.0, 0.3333, 0.2645], ["Al", 0.3728, 0.5251, 0.9394], ["O", 0.8845, 0.0444, 0.7013], ["O", 0.7265, 0.9165, 0.7523], ["O", 0.6207, 0.0762, 0.8484], ["O", 0.3576, 0.6707, 0.9622], ["O", 0.1254, 0.7636, 0.7471], ["Al", 0.5663, 0.6018, 0.8322], ["Al", 0.1881, 0.007, 0.675], ["O", 0.9951, 0.3725, 0.9127], ["Al", 0.8235, 0.9514, 0.9365], ["Al", 0.5771, 0.2426, 0.7366], ["O", 0.0448, 0.7848, 0.8062], ["O", 0.8321, 0.6808, 0.752], ["Al", 0.1713, 0.3868, 0.7778], ["O", 0.1267, 0.7987, 0.9614], ["O", 0.6398, 0.3481, 0.8552], ["O", 0.5496, 0.6227, 0.7643], ["Al", 0.4007, 0.4042, 0.885], ["Al", 0.4856, 0.2828, 0.8334], ["O", 0.8405, 0.1881, 0.9637], ["Al", 0.4302, 0.7439, 0.7942], ["O", 0.1651, 0.1543, 0.7038], ["Al", 0.988, 0.645, 0.9397], ["Al", 0.7497, 0.2642, 0.8657], ["Al", 0.139, 0.0901, 0.9376], ["Al", 0.4599, 0.0218, 0.7938], ["O", 0.682, 0.9885, 0.9226], ["Al", 0.8431, 0.5118, 0.6709], ["O", 0.5721, 0.7556, 0.8173], ["O", 0.1691, 0.63, 0.8472], ["O", 0.0403, 0.0397, 0.653], ["Al", 0.7086, 0.9146, 0.6887], ["O", 0.2153, 0.9111, 0.8602], ["O", 0.4852, 0.6814, 0.9155], ["O", 0.7688, 0.7822, 0.9177], ["Al", 0.783, 0.5162, 0.7306], ["O", 0.1603, 0.3441, 0.6526], ["Al", 0.0025, 0.3478, 0.9498], ["O", 0.4863, 0.973, 0.6527], ["O", 0.9958, 0.1149, 0.9199], ["O", 0.4196, 0.8982, 0.9059], ["O", 0.7803, 0.3329, 0.731], ["O", 0.5555, 0.913, 0.7053], ["O", 0.5191, 0.9955, 0.9624], ["O", 0.5218, 0.4943, 0.6527], ["O", 0.1569, 0.851, 0.6512], ["O", 0.6641, 0.1883, 0.9019], ["Al", 0.8836, 0.0397, 0.7731], ["Al", 0.201, 0.0683, 0.8704], ["Al", 0.6673, 0.1547, 0.941], ["O", 0.3593, 0.2421, 0.8641], ["Al", 0.2224, 0.6685, 0.7437], ["O", 0.0427, 0.3482, 0.6992], ["Al", 0.0096, 0.0046, 0.7194], ["O", 0.3043, 0.3425, 0.7596], ["Al", 0.5972, 0.9993, 0.8866], ["O", 0.9948, 0.9647, 0.7591], ["O", 0.1446, 0.4131, 0.8709], ["O", 0.1123, 0.3181, 0.8148], ["O", 0.8306, 0.6521, 0.9647], ["O", 0.9745, 0.2189, 0.7594], ["O", 0.6943, 0.7513, 0.7053], ["O", 0.1138, 0.6806, 0.9075], ["O", 0.9815, 0.9847, 0.9636], ["Al", 0.5049, 0.8356, 0.9384], ["O", 0.0308, 0.8773, 0.7002], ["O", 0.2884, 0.1581, 0.9619], ["Al", 0.6992, 0.5983, 0.9344], ["O", 0.2305, 0.6711, 0.7034], ["O", 0.8227, 0.6544, 0.6515], ["O", 0.8493, 0.1554, 0.6531], ["O", 0.2866, 0.9314, 0.6977], ["Al", 0.6356, 0.7234, 0.8885], ["O", 0.8313, 0.5694, 0.9149], ["Al", 0.0082, 0.1917, 0.6746], ["O", 0.5191, 0.5221, 0.9613], ["Al", 0.2189, 0.5012, 0.6824], ["O", 0.5135, 0.0728, 0.7528], ["O", 0.3433, 0.466, 0.7013], ["O", 0.2996, 0.557, 0.7998], ["Al", 0.2417, 0.8661, 0.899], ["O", 0.516, 0.4402, 0.8121], ["O", 0.1639, 0.3638, 0.9648], ["Al", 0.3855, 0.8515, 0.682], ["O", 0.3294, 0.6642, 0.655], ["O", 0.8848, 0.202, 0.8633], ["O", 0.6732, 0.3458, 0.6529], ["O", 0.3347, 0.8422, 0.8071], ["O", 0.6617, 0.2983, 0.9619], ["O", 0.5801, 0.5015, 0.9017], ["Al", 0.0315, 0.2479, 0.8909], ["O", 0.4529, 0.2587, 0.7099], ["Al", 0.6648, 0.9465, 0.8294], ["Al", 0.9846, 0.169, 0.8357], ["Al", 0.6718, 0.645, 0.6732], ["O", 0.6745, 0.813, 0.6535], ["O", 0.0729, 0.1204, 0.8627], ["O", 0.9414, 0.588, 0.7052], ["Al", 0.0075, 0.799, 0.7695], ["O", 0.709, 0.6498, 0.8582], ["O", 0.4021, 0.7675, 0.7555], ["O", 0.614, 0.4028, 0.7552], ["Al", 0.4918, 0.4463, 0.773], ["O", 0.9817, 0.5007, 0.6517], ["O", 0.4282, 0.1515, 0.807], ["O", 0.2887, 0.3704, 0.9157], ["O", 0.1093, 0.4861, 0.7542], ["O", 0.5905, 0.9662, 0.7922], ["O", 0.3512, 0.1775, 0.6537], ["Al", 0.1085, 0.7658, 0.7059], ["O", 0.8527, 0.0309, 0.8126], ["O", 0.6818, 0.4976, 0.6951], ["O", 0.4104, 0.5278, 0.856], ["O", 0.6462, 0.8743, 0.8687], ["O", 0.6697, 0.8476, 0.9648], ["O", 0.1903, 0.0065, 0.9088], ["Al", 0.2332, 0.4982, 0.8377], ["Al", 0.5632, 0.9332, 0.7466], ["Al", 0.3128, 0.3116, 0.7194], ["O", 0.9931, 0.5009, 0.964], ["Al", 0.6992, 0.7373, 0.7447], ["O", 0.8844, 0.4604, 0.8682], ["Al", 0.0624, 0.5234, 0.8816], ["Al", 0.7475, 0.5137, 0.8775], ["Al", 0.9575, 0.3405, 0.7333], ["Al", 0.1763, 0.7842, 0.8292], ["Al", 0.5165, 0.3356, 0.673]]}, "definitions": "The barrier for holes is the channel's valence edge less the insulator's, and that for electrons is the insulator's conduction edge less the channel's. By our own rule, the glass's valence edge passes over one filled level for every 20 anions, which in oxides usually puts it 0.2 to 0.7 eV under the highest, and with nitrogen can put it further. Its conduction edge passes over up to as many empty levels that are spread over fewer than ten atoms.", "notes_on_the_results": {"known_limit": "Against 12 measured cases on GaN and SiC, ten of this method's conduction edges were within about 0.8 eV, as often high as low. MgO's was about 3 eV too low, and that of an oxide of Al and Ti 1.5 eV too high. So a change in the barrier for electrons between insulators was no better than predicting none. ", "why_null": "The main method's barriers for electrons are left null, as their mean misses the measurements on this pair by over 1 eV. The main method's barriers for holes are left null, as their mean misses the measurements on this pair by over 1 eV."}, "run_times": ["r²SCAN and HSE06 on the channel's crystal (8 atoms): 8 s on 16 vCPUs (Intel Xeon).", "melt, quench and vibrations of the glass with PET-MAD, 6 runs (125 atoms): 1,840 to 2,189 s each on 4 vCPUs (Intel Xeon).", "r²SCAN relaxation of the glass in the DFT code, 6 runs (125 atoms): 111 to 282 s each on 16 vCPUs (AMD EPYC, Intel Xeon).", "levels of the glass in the DFT code, once with HSE06 and twice with dielectric-dependent PBE0, 6 runs (125 atoms): 141 to 354 s each on 16 vCPUs (AMD EPYC, Intel Xeon).", "melt and quench of the insulator on the channel with PET-MAD, 10 runs (295 atoms): 689 to 2,245 s each on 16 vCPUs (AMD EPYC, Intel Xeon).", "r²SCAN relaxation of the stack in the DFT code, 10 runs (391 atoms): 114 to 280 s each on 16 vCPUs (AMD EPYC, Intel Xeon)."]}